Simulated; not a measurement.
{"formula": "PdO2", "space_group": "P-3m1", "property": "large polarons", "method": {"name": "r²SCAN+rVV10, by Fröhlich's model and Feynman's solution of it, from the band masses, the Born charges and the vibrations at Γ, with the response to a field in r²SCAN", "program": "dft", "known_error": "In our tests on six simple semiconductors and halides, the electrons' coupling lay within 20% of the value that follows from measurements in five (listed by Devreese, arXiv:cond-mat/0004497) and was half of it in CuCl (whose measured phonon we took from memory), and holes, edges of d or f bands and compounds of Pb, Bi or Po weren't tested."}, "notes": ["Masses are in electron masses, at the polar phonons' energy from each band edge, and α is the Fröhlich coupling. The model leaves out short-range forces, which can trap a carrier whatever its α.", "Here k is in the reciprocal vectors of the cell that is given.", "The remaining notes are on the crystal's structure and ground state.", "In our tests on compounds of Rh, Ir, Pd, Pt or Au with oxygen or a halogen, the gap in r²SCAN+rVV10 was typically 30 to 50% narrower than HSE06's, which may itself be too wide."], "caution": "Some of these results are doubtful; see the notes after them.", "values": {"electron_frohlich_coupling": 0.279, "electron_polaron_binding_meV": 22, "electron_polaron_mass_m_e": 0.87, "hole_frohlich_coupling": 0.519, "hole_polaron_binding_meV": 40, "hole_polaron_mass_m_e": 3.6, "mean_longitudinal_polar_phonon_meV": 77}, "structure": {"cell": {"a": 3.05, "c": 4.14}, "sites": [["Pd", "1a", 0, 0, 0], ["O", "2d", "1/3", "2/3", 0.2338]], "relaxed_in": "r²SCAN+rVV10", "starting_structure": "a calculated one from the Alexandria database"}, "ground_state": {"method": "r²SCAN+rVV10", "program": "dft", "energy_above_hull_meV_per_atom": 32, "magnetic_order": "none"}, "notes_on_the_results": {"notes": ["ε∞ is 10.24 and ε₀ is 13.7, and 1/ε∞ − 1/ε₀, as a mean over directions, is 0.0231. The longitudinal polar modes that screen most lie at about 76 meV.", "Electrons, at a point near k = (0, 0.33, 0.32): the conductivity mass is 0.83, and α uses ⟨√m⟩² = 0.83. Summed over the polar modes, α is 0.28, and with a mean phonon of 77 meV the length √(ħ/2mω) is 7.7 Å. The polaron is bound by 21.6 meV, and its mass is 0.87.", "Holes, at a point near k = (0.03, 0.11, 0.44): the conductivity mass is 3.3, and α uses ⟨√m⟩² = 2.9. Summed over the polar modes, α is 0.52, and with a mean phonon of 77 meV the length √(ħ/2mω) is 4.2 Å. The polaron is bound by 40.2 meV, and its mass is 3.6. With the band's anisotropy, the coupling adds to the polaron's mass, to first order, as α = 0.59 would in a round band. By direction and band, the masses run from about 1.3 to 5.9 or more, so one mass stands for them only roughly. So heavy a carrier, with so short a length, may really be a small polaron, which this model doesn't describe.", "Each band within 0.12 eV of an edge is calculated out to 0.4 Å⁻¹ from it, and interpolated smoothly between the calculated directions. The conductivity mass is from the carriers' mean squared speed in those bands, by Boltzmann's weights. Their kT is set to two fifths of the phonons' energy, so that a parabolic band's current would be carried at that energy.", "For the coupling and the range of masses, a band is taken as a parabola in each direction, which understates α and the polaron's mass where it flattens further out. Where it doesn't reach the phonons' energy, the parabola is fitted where it comes nearest to that, and is rough. In the coupling, a split-off band counts by its Boltzmann factor at 300 K, or is left out if it's over 0.04 eV away and flat in some direction. A polaron's mass is the conductivity mass times the factor that Feynman's whole solution gives for the ellipsoid that best fits its band.", "With so narrow a calculated gap, ε∞ and a light band's mass can be far off, and the polarons' values with them.", "The remaining notes are on the crystal's structure and ground state.", "The crystal lies 32 meV per atom above another structure of this formula, one built by analogy with a form of PtO₂, in space group Pnnm."]}, "run_times": {"this_property": ["r²SCAN+rVV10 finite-difference Γ-point phonons with their ground state (3 atoms, 525 k-points): 21 s on 4 vCPUs (Intel Xeon).", "r²SCAN DFPT permittivity and Born charges with their ground state (3 atoms, 525 k-points, further k-points of its own for the field's response): 22 s on 4 vCPUs (Intel Xeon).", "r²SCAN+rVV10 single point with band energies, 4 runs (3 atoms, 288 k-points): from 4 s (bands at 1 k-point) to 8 s (bands at 393 k-points) on 4 vCPUs (Intel Xeon), summing to 24 s.", "Together these used 4.5 vCPU-minutes."]}}